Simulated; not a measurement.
{"formula": "Cs2CdSn3Se8", "space_group": "P2_12_12_1", "property": "the band gap in LAK, TASK, mTASK or HLE17, semilocal stand-ins for a hybrid", "method": {"name": "a meta-GGA made for gaps, starting from the crystal as relaxed in r²SCAN+rVV10", "program": "VASP 6.6.1", "settings": {"functional": "HLE17"}, "run_in": "HLE17", "in_general": "Each meta-GGA is self-consistent on the ground state's structure and magnetic order, without spin–orbit coupling. Against measured gaps, our mean signed errors for s–p semiconductors and for insulators over 4.5 eV were: TASK +0.1 and −0.5 eV, mTASK +0.4 and +0.5, LAK −0.2 and −2.4, HLE17 −0.3 and −1.7, and r²SCAN −0.6 and −2.5. All were low for oxides with empty d shells, and TASK averaged −0.7 in oxides and fluorides. VASP gives the levels, and our own scripts find the band edges. Any check in GPAW calls Libxc through a wrapper of our own for LAK and HLE17, and makes some of its PAW files afresh.", "caveats": ["HLE17's authors scaled its exchange and correlation empirically, partly to match semiconductors' measured band gaps, and this crystal may have been among those used."]}, "structure": {"cell": {"a": 7.962, "b": 12.67, "c": 18.559}, "sites": [["Cs", "4a", 0.2442, 0.1844, 0.1565], ["Cs", "4a", 0.249, 0.8787, 0.0499], ["Cd", "4a", 0.0169, 0.9978, 0.3461], ["Sn", "4a", 0.0077, 0.479, 0.6535], ["Sn", "4a", 0.2341, 0.4258, 0.9847], ["Sn", "4a", 0.2393, 0.4433, 0.3231], ["Se", "4a", 0.0088, 0.1163, 0.9499], ["Se", "4a", 0.0151, 0.107, 0.7376], ["Se", "4a", 0.0253, 0.8751, 0.2298], ["Se", "4a", 0.0337, 0.8682, 0.4587], ["Se", "4a", 0.2358, 0.6323, 0.1588], ["Se", "4a", 0.2352, 0.6239, 0.9542], ["Se", "4a", 0.2411, 0.8596, 0.8506], ["Se", "4a", 0.2411, 0.6418, 0.3546]], "relaxed_in": "r²SCAN+rVV10", "starting_structure": "a measured one from the Crystallography Open Database"}, "values": {"band_gap_in_HLE17_in_eV": 1.52, "excess_of_the_least_direct_gap_over_the_band_gap_in_HLE17_in_eV": 0}, "notes_on_the_results": {"notes": ["Band gap in HLE17, by VASP, on the structure that r²SCAN+rVV10 gave: 1.52 eV, direct, at Γ.", "Band gap in r²SCAN+rVV10 itself, by our DFT code in the ground state: 1.53 eV, direct, at Γ."]}, "run_times": {"this_calculation": ["VASP, HLE17 ground state and band-edge search (56 atoms, 6 k-points): 85 min on 60 vCPUs (AMD EPYC)."]}}